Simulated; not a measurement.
{"formula": "Cu4CdZnSn2S8", "space_group": "P-42m", "property": "dielectric response", "method": {"name": "r²SCAN perturbation theory, at 0 K", "program": "dft"}, "notes": ["In our tests on crystals that have gaps under 1.5 eV and no Pb or Bi, the electronic permittivity was up to 40% off.", "Our six compounds of Cu had electronic permittivities 15 to 38% too high.", "The indices and the reflectance, at normal incidence, hold well below the gap and above the vibrations, and the polarisability is by Clausius and Mossotti's relation. A single permittivity is a mean over directions, and the single index and the reflectance follow from the mean electronic permittivity. The principal indices are listed lowest first, and the birefringence is their spread.", "Tensors have x along a and y in the plane of a and b, and a Born tensor is that of the atom at its site's listed position, with a row for each direction of the field. An element's sites are numbered in the structure's order.", "The listed frequencies are harmonic, at Γ and transverse, with each degenerate set given once. Stability away from Γ wasn't calculated.", "The static permittivity is for a cell that keeps its shape, so it leaves out any part from a piezoelectric strain.", "The values leave out spin–orbit coupling.", "The remaining notes are on the crystal's structure and ground state.", "r²SCAN puts Cu's and Ag's filled d levels too high, so such a compound's gap is typically 0.6 to 1.1 eV too narrow, and can close."], "caution": "Some of these results are doubtful; see the notes after them.", "values": {"static_permittivity": 12.5, "electronic_permittivity": 9.69, "ionic_permittivity": 2.79, "refractive_index": 3.11, "principal_refractive_indices": [3.056, 3.056, 3.223], "birefringence": 0.166, "reflectance_below_the_gap": 0.264, "electronic_polarisability_Å3_per_formula_unit": 58.2, "static_permittivity_tensor": [[12.6, 0, 0], [0, 12.6, 0], [0, 0, 12.3]], "electronic_permittivity_tensor": [[9.34, 0, 0], [0, 9.34, 0], [0, 0, 10.4]], "born_charges_e": [{"site": "Cu", "mean": 0.87, "tensor": [[0.94, 0.34, 0], [-0.35, 0.9, 0], [0, 0, 0.78]]}, {"site": "Cd", "mean": 2.24, "tensor": [[2.42, 0, 0], [0, 2.42, 0], [0, 0, 1.88]]}, {"site": "Zn", "mean": 2.16, "tensor": [[2.39, 0, 0], [0, 2.39, 0], [0, 0, 1.72]]}, {"site": "Sn1", "mean": 3.18, "tensor": [[3.21, 0, 0], [0, 3.21, 0], [0, 0, 3.1]]}, {"site": "Sn2", "mean": 3.04, "tensor": [[2.94, 0, 0], [0, 2.94, 0], [0, 0, 3.24]]}, {"site": "S1", "mean": -1.74, "tensor": [[-1.78, -0.71, -0.01], [-0.71, -1.78, -0.01], [0.21, 0.21, -1.68]]}, {"site": "S2", "mean": -1.79, "tensor": [[-1.89, -0.77, 0.08], [-0.77, -1.89, 0.08], [-0.24, -0.24, -1.58]]}], "infrared_active_frequencies_cm-1": [53, 63, 68, 72, 84, 91, 99, 120, 144, 144, 159, 228, 242, 267, 275, 277, 291, 323, 331, 346, 356], "permittivity_that_each_adds": [0.07, 0.01, 0.0, 0.09, 0.0, 0.0, 0.02, 0.0, 0.06, 0.01, 0.01, 1.19, 0.03, 0.05, 0.44, 0.29, 0.01, 0.17, 0.23, 0.11, 0.0], "other_optical_frequencies_cm-1": [68, 78, 115, 265, 266, 276, 286, 292, 298, 313, 326], "highest_polar_longitudinal_frequency_cm-1": 356}, "structure": {"cell": {"a": 5.488, "c": 10.894}, "sites": [["Cu", "4m", 0, 0.5, 0.256], ["Cd", "1a", 0, 0, 0], ["Zn", "1b", 0.5, 0.5, 0.5], ["Sn", "1c", 0, 0, 0.5], ["Sn", "1d", 0.5, 0.5, 0], ["S", "4n", 0.2569, 0.2569, 0.142], ["S", "4n", 0.2558, 0.2558, 0.6303]], "relaxed_in": "r²SCAN", "starting_structure": "a calculated one from the Materials Project"}, "ground_state": {"method": "r²SCAN", "program": "dft", "energy_above_hull_meV_per_atom": 10, "magnetic_order": "none"}, "notes_on_the_results": {"notes": ["The k-mesh may be coarse for the vibrations. It wasn't refined further, since a small error in their forces would change the static permittivity by under 4%.", "The least direct gap is only 0.31 eV in r²SCAN, whose gaps are usually too narrow, so the electronic permittivity and the figures that follow from it may be too large. In our tests r²SCAN's ε∞ was 7% above measurement in GaAs, but 29% in Cu₂O, whose band edge has d states.", "Of the 2.79 that the ions add to the mean permittivity, 1.19 comes from the vibration at 228 cm⁻¹ (kinetic energy 73% S and 22% Cu), 0.44 from that at 275 cm⁻¹ (68% S, 15% Zn and 11% Sn) and 0.29 from that at 277 cm⁻¹ (87% S). The polar vibrations' mean frequency, weighted by what each adds and taken over inverse squares, is 210 cm⁻¹. That leaves out those under 72 cm⁻¹, which together add only 0.08.", "The lowest optical vibration's kinetic energy is 36% Cd, 30% Cu, 18% S and 13% Sn, and the highest one's 79% S and 19% Sn."], "on_the_method": {"known_error": "In our tests against measurements, in r²SCAN, electronic permittivities over 5, in transition metals' compounds, were typically 16% too high (12 crystals), and static ones under 20 in those compounds were 13% off (10, mostly measured at room temperature)."}}, "run_times": {"this_property": ["r²SCAN DFPT Γ-point phonons, permittivity and Born charges with their ground state (16 atoms, 128 k-points, further k-points of its own for the field's response): 2.9 min on 16 vCPUs (AMD EPYC)."]}}